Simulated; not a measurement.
{"formula": "Sc3Ga3Si", "space_group": "Imm2", "property": "relaxed structure and formation energy", "method": {"name": "r²SCAN", "program": "dft", "known_error": "On alloys and other crystals with few anions or none in our tests, it missed measured formation enthalpies by 0.05 eV per atom and volumes by 1.5% on average. Its competing phases and elements may have used any of our builds. Put on one zero, their energies agreed within 0.13 meV per atom in nine of ten, but about one magnetic run in fifty ended in another state."}, "notes": ["A learned potential took the relaxation's first steps, and DFT finished it. No distortion of lower symmetry was looked for, except any that an order of spins or orbitals brings, so the crystal may be unstable against one.", "The hull is built from a list of measured and predicted phases of these elements, in the same method. Most of those were relaxed by a learned potential and then loosely by DFT, which in a few left the potential's cell as it was.", "In our tests the cohesive energies of 22 transition metals missed by 0.4 eV per atom on average, and a compound carries its elements' errors in proportion.", "The states at the Fermi level are averaged over about 0.1 eV.", "A label such as Sc1 counts that element's sites, in the structure's order.", "The formation energy is relative to hcp Sc (ferromagnetic in r²SCAN, unlike the real metal; the moments lower that metal by about 40 meV per Sc atom), α-Ga and diamond Si.", "Our list of phases has no other structure of this formula, so none was compared."], "caution": "Some of these results are doubtful; see the notes after them.", "values": {"formation_energy_eV_per_atom": -0.654, "energy_above_hull_meV_per_atom": 70, "cohesive_energy_eV_per_atom": 4.26, "band_gap_eV": 0.0, "states_at_fermi_level_per_eV_per_atom": 0.54, "unenhanced_sommerfeld_coefficient_mJ_per_K2_per_mol_of_atoms": 1.28, "density_g_per_cm3": 4.67, "volume_Å3_per_atom": 18.91, "magnetic_order": "ferromagnetic", "kind_of_order_is_decided_in_this_method": false, "net_moment_μB_per_formula_unit": 0.53, "dimensions_of_bonding": 3, "is_polar": true, "nearest_neighbours_Å": {"Ga–Si": 2.33, "Ga–Ga": 2.43, "Sc–Si": 2.82, "Sc–Ga": 2.83}, "neighbours": {"Sc1": "2 Si at 2.82 Å, 5 Ga (4 at 2.83 and 1 at 2.85 Å) and 6 Sc (4 at 3.55 and 2 at 3.69 Å)", "Sc2": "7 Ga (1 at 2.83, 4 at 2.84 and 2 at 2.85 Å) and 4 Sc at 3.55 Å", "Sc3": "4 Si at 2.98 Å, 8 Ga (4 at 3.03, 2 at 3.19 and 2 at 3.31 Å) and 2 Sc at 3.69 Å", "Ga1": "2 Si at 2.42 Å (108° apart) and 7 Sc (5 at 2.83 and 2 at 3.19 Å)", "Ga2": "2 Ga at 2.43 Å (107° apart) and 7 Sc (4 at 2.84, 1 at 2.85 and 2 at 3.31 Å)", "Ga3": "1 Si at 2.33 Å, 2 Ga at 2.43 Å and 6 Sc (2 at 2.85 and 4 at 3.03 Å)", "Si": "3 Ga (1 at 2.33 and 2 at 2.42 Å) and 6 Sc (2 at 2.82 and 4 at 2.98 Å)"}, "shortest_distances_of_other_pairs_Å": {"Si–Si": 3.91}, "lowest_mixture_of_other_formulas": [{"formula": "Sc3Ga5", "space_group": "Pnma", "share_of_atoms": 0.571, "formation_energy_eV_per_atom": -0.655, "structure_is_from": "the Materials Project"}, {"formula": "Sc2GaSi", "space_group": "P2_1/m", "share_of_atoms": 0.286, "formation_energy_eV_per_atom": -0.789, "structure_is_from": "OQMD"}, {"formula": "ScSi", "space_group": "Cmcm", "share_of_atoms": 0.143, "formation_energy_eV_per_atom": -0.87, "structure_is_from": "the Materials Project"}], "energy_above_that_mixture_meV_per_atom": 70}, "structure": {"cell": {"a": 3.913, "b": 3.91, "c": 17.302}, "sites": [["Sc", "2a", 0, 0, 0], ["Sc", "2a", 0, 0, 0.3716], ["Sc", "2b", 0, 0.5, 0.1806], ["Ga", "2a", 0, 0, 0.535], ["Ga", "2a", 0, 0, 0.8351], ["Ga", "2b", 0, 0.5, 0.7517], ["Si", "2b", 0, 0.5, 0.6172]], "relaxed_in": "r²SCAN", "before_relaxation": {"source": "a calculated one from the Alexandria database", "space_group": "Imm2", "cell": {"a": 3.878, "b": 3.949, "c": 17.472}, "sites": [["Sc", "2a", 0, 0, 0], ["Sc", "2a", 0, 0, 0.3726], ["Sc", "2b", 0, 0.5, 0.1791], ["Ga", "2a", 0, 0, 0.534], ["Ga", "2a", 0, 0, 0.8366], ["Ga", "2b", 0, 0.5, 0.7515], ["Si", "2b", 0, 0.5, 0.6171]]}}, "notes_on_the_results": {"notes": ["The magnetic order is undecided, since the lowest states are too close to rank with confidence. DFT often gives a metal weak moments that the real one lacks, so this one's may not be real."]}, "run_times": {"relaxation_and_ground_state": ["The learned potential PET-MAD, first guess at the structure, which DFT may not use (7 atoms): 15 s on 4 vCPUs (Intel Xeon).", "r²SCAN single point, 12 runs: from 8 s (7 atoms, 243 k-points, light settings) to 95 s (14 atoms, 120 k-points, spin-polarised, light settings) on 4 vCPUs, summing to 5.8 min.", "r²SCAN single point, 4 runs (spin-polarised): from 20 s to 54 s (both of those: 14 atoms, 162 k-points, light settings) on 16 vCPUs, summing to 1.9 min.", "r²SCAN relaxation, 4 runs (7 atoms): from 7 s (675 k-points, 4 steps) to 26 s (675 k-points, 5 steps) on 16 vCPUs, summing to 60 s.", "r²SCAN single point with band energies (7 atoms, 675 k-points, bands at 282 k-points, spin-polarised): 32 s on 16 vCPUs (Intel Xeon).", "Together these used 80 vCPU-minutes."]}}